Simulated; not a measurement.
{"formula": "Gd2GeB2O8", "space_group": "Pbcn", "property": "band gap", "method": {"name": "HSE06, without phonons or spin–orbit coupling", "program": "dft", "known_error": "In our tests on 19 crystals other than halides to which it gave over 6 eV, HSE06 missed the measured gap, mostly an edge of absorption, by 0.65 eV on average, and was usually too narrow."}, "notes": ["HSE06 with spin–orbit coupling isn't set up here for magnets.", "The remaining notes are on the crystal's structure and ground state.", "r²SCAN can choose the wrong magnetic order, or give one to a crystal that really has none."], "caution": "The crystal's structure or ground state is in some doubt; see the notes after the results.", "structure": {"cell": {"a": 13.518, "b": 4.421, "c": 9.337}, "sites": [["Gd", "8d", 0.1401, 0.0414, 0.0257], ["Ge", "4c", 0, 0.5748, 0.25], ["B", "8d", 0.2003, 0.4692, 0.2965], ["O", "8d", 0.0045, 0.2033, 0.9019], ["O", "8d", 0.1067, 0.343, 0.2327], ["O", "8d", 0.1922, 0.4622, 0.45], ["O", "8d", 0.2159, 0.2178, 0.7413]], "relaxed_in": "r²SCAN", "starting_structure": "a measured one from the Crystallography Open Database"}, "values": {"band_gap_eV": 6.67, "gap_type": "direct", "valence_top_at": "Γ", "conduction_bottom_at": "Γ", "least_direct_gap_eV": 6.67, "band_gap_with_spin_orbit_eV": null}, "ground_state": {"method": "r²SCAN", "program": "dft", "energy_above_hull_meV_per_atom": 0, "band_gap_eV": 4.96, "magnetic_order": "antiferromagnetic", "kind_of_order_is_decided_in_this_method": false}, "notes_on_the_results": {"notes": ["The remaining notes are on the crystal's structure and ground state.", "The magnetic order is undecided, since the lowest states are too close to rank with confidence.", "The gap depends on the order: in r²SCAN and on the same k-points, another state, with a net moment of 3.5 μB per formula unit, has a gap that is 0.06 eV narrower."]}, "run_times": {"this_property": ["HSE06 single point with band energies (52 atoms, 12 k-points, bands at 4 k-points, spin-polarised): 80 s on 32 vCPUs (AMD EPYC)."]}}